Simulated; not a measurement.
{"formula": "Ba2YGaTe5", "space_group": "Cmc2_1", "property": "relaxed structure and ground state", "method": {"name": "B3LYP", "program": "dft", "in_general": "The crystal is relaxed with density functional theory in a plane-wave PAW code, using B3LYP, a hybrid functional that was fitted to molecules, with a fifth of exact exchange, with spin. DFT starts from a learned potential's guess (PET-MAD or PET-OMat) where that lies near the starting structure, and from the starting structure too where the guess goes far. A few collinear magnetic orders are tried wherever a moment survives, and the relaxation keeps the starting symmetry unless such an order lowers it. All this is at 0 K, for perfectly ordered crystals, without zero-point energy, spin–orbit coupling, a Hubbard U or long-range dispersion forces. Here r²SCAN relaxes each crystal first and searches its magnetic orders. B3LYP then relaxes it again on a coarser k-mesh, and its energy is corrected to the usual mesh by the change that r²SCAN shows between the two. In HSE06, where we tested it, that leaves an error of about 2 meV per atom in an insulator, and up to 20 in a metal. Where both functionals give a crystal no moments and a gap of over 0.15 eV, and r²SCAN shows that the coarser mesh displaces its structure, that is corrected in the same way.", "caveats": ["Spin–orbit coupling, which is left out, may narrow this gap. In our tests on 257 tellurides, pooled over methods from PBE and r²SCAN to hybrids and G₀W₀, it took 0.2 eV off the gap in the median, and up to 0.6."]}, "values": {"volume_Å3_per_atom": 38.59, "density_g_per_cm3": 5.12, "formation_energy_eV_per_atom": -1.573, "band_gap_eV": 1.55, "least_direct_gap_eV": 1.55, "magnetic_order": "none"}, "structure": {"cell": {"a": 4.545, "b": 21.025, "c": 14.538}, "sites": [["Ba", "4a", 0, 0.1226, 0], ["Ba", "4a", 0, 0.1254, 0.3608], ["Y", "4a", 0, 0.2049, 0.658], ["Ga", "4a", 0, 0.4379, 0.2573], ["Te", "4a", 0, 0.0494, 0.6511], ["Te", "4a", 0, 0.2952, 0.0147], ["Te", "4a", 0, 0.3142, 0.3094], ["Te", "4a", 0, 0.3484, 0.6785], ["Te", "4a", 0, 0.501, 0.9129]], "relaxed_in": "B3LYP", "starting_structure": "a measured one from the Crystallography Open Database", "before_relaxation": {"space_group": "Cmc2_1", "cell": {"a": 4.441, "b": 20.035, "c": 14.053}, "sites": [["Ba", "4a", 0, 0.1209, 0], ["Ba", "4a", 0, 0.1275, 0.3618], ["Y", "4a", 0, 0.2049, 0.6622], ["Ga", "4a", 0, 0.4413, 0.2583], ["Te", "4a", 0, 0.0449, 0.6501], ["Te", "4a", 0, 0.296, 0.0171], ["Te", "4a", 0, 0.3128, 0.3164], ["Te", "4a", 0, 0.3527, 0.6797], ["Te", "4a", 0, 0.4982, 0.919]]}}, "measured": ["Measured at 153 K: a = 4.441 Å, b = 20.035 Å and c = 14.053 Å (Yin et al., Inorganic Chemistry, 2012; COD 4330899). The relaxed volume is 11.1% larger. In the measured cell, the relaxed fractional coordinates put every atom within 0.11 Å of its measured place."], "notes_on_the_results": {"notes": ["Relaxed Ba₂YGaTe₅: space group Cmc2_1, 18 atoms in the primitive cell, 38.59 Å³ per atom, 5.12 g/cm³", "Neighbours: Ba1 has 8 Te at 3.50 to 4.23 Å. Ba2 has 7 Te (6 at 3.53 to 3.60 and 1 at 4.04 Å) [1 more Te at 4.51 Å]. Y has 6 Te at 3.03 to 3.27 Å [YTe₆ octahedron, angles 84 to 95°]. Ga has 4 Te (1 at 2.60, 1 at 2.71 and 2 at 2.76 Å) [GaTe₄ tetrahedron, angles 103 to 116°]. Te1 has 2 Ga at 2.76 Å (111° apart), 1 Y at 3.27 Å and 1 Ba at 4.23 Å. Te2 has 2 Y at 3.08 Å (95° apart) and 3 Ba (2 at 3.60 and 1 at 3.63 Å). Te3 has 1 Ga at 2.71 Å, 2 Y at 3.19 Å and 3 Ba (2 at 3.82 and 1 at 4.04 Å). Te4 has 1 Y at 3.03 Å and 4 Ba (2 at 3.50 and 2 at 3.53 Å). Te5 has 1 Ga at 2.60 Å and 4 Ba (2 at 3.58 and 2 at 3.65 Å).", "Formation energy: −1.573 eV per atom, from bcc Ba (space group Im-3m), hcp Y (space group P6_3/mmc, antiferromagnetic in the lowest state that our search found in B3LYP, unlike the real metal), α-Ga (space group Cmce) and trigonal Te (space group P3_121).", "Magnetism: no moments.", "r²SCAN had relaxed the crystal to 36.34 Å³ per atom.", "Band gap (B3LYP): 1.55 eV, direct, at Γ. Spin–orbit coupling, which is left out, may narrow this gap. In our tests on 257 tellurides, pooled over methods from PBE and r²SCAN to hybrids and G₀W₀, it took 0.2 eV off the gap in the median, and up to 0.6. On this structure r²SCAN's gap is 0.84 eV, and direct."]}, "run_times": {"this_calculation": ["r²SCAN single point, 2 runs (18 atoms, 20 k-points): 36 s and 77 s (spin-polarised) on 4 vCPUs (Intel Xeon).", "r²SCAN single point, 2 runs (18 atoms, 80 k-points): 26 to 32 s each on 16 vCPUs.", "r²SCAN relaxation, 2 runs (18 atoms): 30 s (40 k-points, 7 steps) and 33 s (81 k-points, 2 steps) on 16 vCPUs.", "B3LYP relaxation (18 atoms, 20 k-points, 7 steps): 3.5 min on 32 vCPUs (AMD EPYC).", "r²SCAN single point with band energies, 2 runs (18 atoms, 40 k-points): 23 s (bands at 16 k-points) and 55 s (bands at 66 k-points) on 16 vCPUs (AMD EPYC).", "B3LYP single point (18 atoms, 20 k-points): 27 s on 32 vCPUs (AMD EPYC).", "Together these used 3.1 vCPU-hours."]}}